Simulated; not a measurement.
{"formula": "Ba2B10O17", "space_group": "P-1", "property": "relaxed structure and ground state", "method": {"name": "HSEsol", "program": "dft", "in_general": "The crystal is relaxed with density functional theory in a plane-wave PAW code, using HSEsol, a hybrid of PBEsol with a quarter of exact exchange at short range, with spin. DFT starts from a learned potential's guess (PET-MAD or PET-OMat) where that lies near the starting structure, and from the starting structure too where the guess goes far. A few collinear magnetic orders are tried wherever a moment survives, and the relaxation keeps the starting symmetry unless such an order lowers it. All this is at 0 K, for perfectly ordered crystals, without zero-point energy, spin–orbit coupling, a Hubbard U or long-range dispersion forces. Here r²SCAN relaxes each crystal first and searches its magnetic orders. HSEsol then relaxes it again on a coarser k-mesh, and its energy is corrected to the usual mesh by the change that r²SCAN shows between the two. In HSE06, where we tested it, that leaves an error of about 2 meV per atom in an insulator, and up to 20 in a metal. Where both functionals give a crystal no moments and a gap of over 0.15 eV, and r²SCAN shows that the coarser mesh displaces its structure, that is corrected in the same way.", "caveats": ["HSEsol keeps HSE06's screening length, which HSE06's authors chose partly by its agreement with 13 solids' measured band gaps, and this crystal may have been among them."]}, "structure": {"cell": {"a": 6.693, "b": 9.883, "c": 10.09, "alpha": 75.67, "beta": 82.6, "gamma": 72.69}, "sites": [["Ba", "2i", 0.2295, 0.4792, 0.2125], ["Ba", "2i", 0.2454, 0.024, 0.2789], ["B", "2i", 0.0119, 0.7695, 0.474], ["B", "2i", 0.132, 0.2479, 0.9788], ["B", "2i", 0.2225, 0.7092, 0.8845], ["B", "2i", 0.2344, 0.5049, 0.5312], ["B", "2i", 0.2494, 0.1059, 0.6978], ["B", "2i", 0.2802, 0.9878, 0.9531], ["B", "2i", 0.2709, 0.7976, 0.6301], ["B", "2i", 0.298, 0.3903, 0.7837], ["B", "2i", 0.3591, 0.2438, 0.4768], ["B", "2i", 0.5147, 0.7256, 0.0082], ["O", "2i", 0.0531, 0.1319, 0.6599], ["O", "2i", 0.0813, 0.6735, 0.9849], ["O", "2i", 0.145, 0.0933, 0.0102], ["O", "2i", 0.1187, 0.6251, 0.4482], ["O", "2i", 0.161, 0.3093, 0.8318], ["O", "2i", 0.1561, 0.7745, 0.7547], ["O", "2i", 0.1692, 0.2307, 0.4302], ["O", "2i", 0.1644, 0.8296, 0.5157], ["O", "2i", 0.2471, 0.4984, 0.6674], ["O", "2i", 0.2811, 0.2696, 0.0563], ["O", "2i", 0.3254, 0.0064, 0.8149], ["O", "2i", 0.3795, 0.8631, 0.0381], ["O", "2i", 0.3446, 0.3958, 0.4699], ["O", "2i", 0.4, 0.1568, 0.6143], ["O", "2i", 0.4251, 0.6724, 0.9141], ["O", "2i", 0.4727, 0.8, 0.6253], ["O", "2i", 0.4614, 0.379, 0.8555]], "relaxed_in": "HSEsol", "starting_structure": "a measured one from the Crystallography Open Database", "before_relaxation": {"space_group": "P-1", "cell": {"a": 6.713, "b": 9.87, "c": 10, "alpha": 76.86, "beta": 83.2, "gamma": 73.33}, "sites": [["Ba", "2i", 0.2269, 0.4766, 0.2026], ["Ba", "2i", 0.2517, 0.0198, 0.2783], ["B", "2i", 0.0182, 0.7677, 0.4733], ["B", "2i", 0.1418, 0.2532, 0.9828], ["B", "2i", 0.2059, 0.7041, 0.8825], ["B", "2i", 0.2378, 0.5043, 0.5288], ["B", "2i", 0.2439, 0.1106, 0.6989], ["B", "2i", 0.2587, 0.995, 0.9553], ["B", "2i", 0.2772, 0.8027, 0.6299], ["B", "2i", 0.3035, 0.3872, 0.7813], ["B", "2i", 0.3543, 0.2433, 0.4757], ["B", "2i", 0.487, 0.7331, 0.0173], ["O", "2i", 0.0475, 0.135, 0.6623], ["O", "2i", 0.0517, 0.6559, 0.9628], ["O", "2i", 0.123, 0.1037, 0.0101], ["O", "2i", 0.1233, 0.6236, 0.4456], ["O", "2i", 0.1565, 0.3162, 0.8349], ["O", "2i", 0.157, 0.7825, 0.7529], ["O", "2i", 0.1627, 0.2303, 0.429], ["O", "2i", 0.1735, 0.8308, 0.5133], ["O", "2i", 0.248, 0.4976, 0.6664], ["O", "2i", 0.3154, 0.2558, 0.0539], ["O", "2i", 0.3202, 0.0135, 0.8183], ["O", "2i", 0.3457, 0.8702, 0.0435], ["O", "2i", 0.3471, 0.3961, 0.4653], ["O", "2i", 0.3942, 0.1611, 0.6153], ["O", "2i", 0.3974, 0.6653, 0.9311], ["O", "2i", 0.4782, 0.8061, 0.6269], ["O", "2i", 0.4793, 0.3664, 0.8446]]}}, "values": {"volume_Å3_per_atom": 10.63, "density_g_per_cm3": 3.53, "formation_energy_eV_per_atom": -2.761, "band_gap_eV": 7.54, "least_direct_gap_eV": 7.58, "magnetic_order": "none"}, "measured": ["Measured at an unlisted temperature: a = 6.713 Å, b = 9.870 Å, c = 10.000 Å, α = 76.86°, β = 83.20° and γ = 73.33° (Liu et al., Dalton Transactions, 2014; COD 7031260). The relaxed volume is 0.1% smaller. In the measured cell, the relaxed fractional coordinates put the farthest atom 0.41 Å from its measured place."], "notes_on_the_results": {"notes": ["Relaxed Ba₂B₁₀O₁₇: space group P-1, 58 atoms in the primitive cell, 10.63 Å³ per atom, 3.53 g/cm³", "Neighbours: Ba1 and Ba2 have 10 O at 2.66 to 3.28 Å [1 more O at 3.40 to 3.47 Å]. B1, B2, B9 and B10 have 4 O at 1.44 to 1.50 Å. B3, B4, B5, B6, B7 and B8 have 3 O at 1.35 to 1.39 Å. O1, O2, O3, O4, O5, O6, O8, O11, O13, O14, O15 and O17 have 2 B at 1.35 to 1.50 Å (117 to 139° apart) and 1 Ba at 2.66 to 2.98 Å. O7 and O10 have 2 B at 1.44 to 1.46 Å (119° apart) and 2 Ba at 2.74 to 2.95 Å. O9 and O12 have 2 B at 1.35 to 1.47 Å (131 to 136° apart) and 1 Ba at 3.12 to 3.23 Å. O16 has 2 B at 1.35 and 1.46 Å (128° apart) and 2 Ba at 3.10 and 3.28 Å. The shortest Ba–B distance is 3.10 Å.", "Formation energy: −2.761 eV per atom, from bcc Ba (space group Im-3m), α-rhombohedral B (space group R-3m) and O₂ molecules.", "Magnetism: no moments.", "r²SCAN had relaxed the crystal to 10.79 Å³ per atom.", "Band gap (HSEsol): 7.54 eV, indirect, from the zone-boundary point k = (0.5, 0, 0) to Γ. The least direct gap is 7.58 eV, at Γ. On this structure r²SCAN's gap is 6.51 eV, and its least direct gap is 6.54 eV. Here k is in the reciprocal axes of the conventional cell."]}, "run_times": {"this_calculation": ["The learned potential PET-MAD, first guess at the structure, which DFT may not use (58 atoms): 33 s on 4 vCPUs (AMD EPYC).", "r²SCAN single point, 4 runs (58 atoms): from 8 s (8 k-points) to 30 s (72 k-points) on 16 vCPUs, summing to 86 s.", "r²SCAN relaxation (58 atoms, 18 k-points, 8 steps): 24 s on 16 vCPUs (AMD EPYC).", "HSEsol relaxation (58 atoms, 8 k-points, 12 steps): 32 min on 16 vCPUs (AMD EPYC).", "r²SCAN single point with band energies, 3 runs (58 atoms, 18 k-points): from 17 s (bands at 15 k-points) to 54 s (bands at 77 k-points) on 16 vCPUs (AMD EPYC), summing to 96 s.", "HSEsol single point with band energies (58 atoms, 12 k-points, bands at 1 k-point): 2.7 min on 32 vCPUs (Intel Xeon).", "Together these used 11 vCPU-hours."]}}